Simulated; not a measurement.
{"material": "amorphous La₂Hf₂O₇", "defect": "interstitial H", "method": "These results are calculated by density functional theory, in the hybrid HSE06 unless a key names another functional. The film is modelled by 6 periodic cells, with no surface, which were chosen from 8 for a low energy and a wide gap. First the learned potential PET-MAD-S 1.6 quenched them from the melt at about 80 K/ps, with springs to keep hot anions from pairing. r²SCAN then aged each by keeping whichever of over 100 local disturbances lowered it, and r²SCAN+rVV10 relaxed it to zero stress. Plain r²SCAN then relaxed its atoms once more. Each site is a random hollow of a cell. The film only relaxes about the defect, and isn't melted or annealed with it, so an impurity that was there during growth may be bonded otherwise. The search can move the defect by a bond or more, and to another place at each charge. Our plane-wave PAW DFT code relaxed each charge at fixed volume and spin, first in r²SCAN (500 eV) from distorted starts and from the neighbouring charges' structures, and then in HSE06 (450 eV) from the best of those, at Γ. Spin–orbit coupling and zero-point motion are left out. Charged cells have Kumagai and Oba's correction, and vertical levels that of Gake et al., both in our own code, with the film's dielectric constants from perturbation theory in r²SCAN, at Γ in one to three of its cells.", "known_error": "In our tests, mostly on vacancies, H and main-group guests in oxides and nitrides, a site's thermodynamic level in HSE06 moved by 0.05 eV in VASP at the same structures (root mean square), by 0.2 in a cell four times as large, and by 0.2 with 60% more starts, which moved a mean of six sites by 0.1. Most hardly moved, and a few by 1 eV or more. Those starts moved HSE06's vertical levels by 0.4 eV, and formation energies in both HSE06 and r²SCAN by 0.2, apart from two sites in Si₃N₄. Where we compared them, HSE06's gaps of such cells lay from about 1.5 eV under measured ones (SiO₂ and AlN) to about 1 over (Nb₂O₅), so whether a level near an edge is in a real film's gap isn't settled.", "check_against_measurements": "In HSE06, eleven vertical levels in amorphous oxides were 0.9 eV from measured absorption, photoemission and detrapping energies (root mean square), which misses our bar of 0.6, though an absorption also has the attraction that these leave out. The error in a change was 1.2 eV, against 2.1 for predicting none. HSE06's thermodynamic levels in two silicate glasses failed against redox potentials in melts: under 80% of pairs were in order, and changes were worse than predicting none. A melt compensates each charge and these cells don't, and the errors follow the defect's charge, by about 1 eV for each unit.", "definitions": "A level is the Fermi level at which two relaxed charges are equal in energy, whatever barrier lies between them. A vertical level keeps the atoms of its first charge, and has no attraction between electron and hole. Each method's edges are its own highest filled and lowest empty levels of the same cell with nothing added. They can be tail states, and they and the film's own traps can lie on the miscoordinated atoms that a fast quench leaves. U is the level at which a charge gains an electron less that at which it loses one. It is given only at sites where every carrier is on or beside the defect, so its mean needn't be the difference of the mean levels. A carrier counts as spread if under about half of it lies in a sphere of 15 atoms' volume. So small a cell can't hold a shallow, hydrogen-like state. A state with no unpaired electron is spin-restricted. Each method has its own state of each charge, which is the lowest that it found, except that one with a spread carrier has to be 0.7 eV lower to count, and one with a carrier trapped elsewhere 0.5 eV. Charges that weren't tried can be lower, as the film itself can trap further carriers. A bond is any contact within 0.45 Å of the covalent radii's sum that no third atom bridges at over 80°. Formation energies have the Fermi level at the method's own valence edge, and exchange atoms with H₂ molecules. They leave out what the glass itself gained, where undoing the defect shows a gain. An atom's spin or share is that in its Voronoi cell.", "charges_tried": ["+1", "0", "−1"], "site": "4 of 6", "place_angstrom": [9.85, 4.87, 7.64], "the_host_cells_atoms_by_number_of_bonds_in_r2scan": {"Hf": {"5": 1, "6": 17, "7": 2}, "La": {"6": 4, "7": 8, "8": 8}, "O": {"3": 20, "4": 45, "5": 5}}, "structure_before_relaxing_made_from_the_r2scan_host": {"lattice_angstrom": [[12.115, -0.033, -0.214], [-0.045, 11.335, 0.431], [-0.214, 0.438, 11.78]], "positions_angstrom": {"Hf1": [11.78, 10.47, 8.44], "Hf2": [11.48, 3.93, 7.73], "Hf3": [9.58, 3.86, 5.01], "Hf4": [0.79, 9.04, 11.22], "Hf5": [2.85, 4.09, 6.02], "Hf6": [7.45, 6.61, 6.14], "Hf7": [3.9, 0.92, 6.34], "Hf8": [0.33, 4.53, 2.94], "Hf9": [9.49, 1.21, 7.01], "Hf10": [3.72, 2.42, 3.08], "Hf11": [0.78, 6.91, 5.06], "Hf12": [2.95, 10.09, 8.84], "Hf13": [5.0, 4.72, 8.55], "Hf14": [10.8, 7.06, 7.2], "Hf15": [3.25, 10.85, 0.73], "Hf16": [1.59, 2.28, 0.96], "Hf17": [5.7, 8.06, 9.37], "Hf18": [6.61, 2.56, 7.28], "Hf19": [8.45, 10.87, 1.61], "Hf20": [7.06, 6.31, 0.39], "La21": [6.86, 10.0, 6.96], "La22": [9.32, 9.34, 10.6], "La23": [10.02, 10.01, 4.84], "La24": [6.19, 8.54, 3.3], "La25": [4.07, 7.78, 6.28], "La26": [6.25, 0.02, 9.93], "La27": [6.33, 4.81, 3.33], "La28": [10.46, 1.84, 10.33], "La29": [0.29, 1.5, 4.88], "La30": [9.88, 6.97, 2.95], "La31": [3.67, 7.39, 0.85], "La32": [7.24, 1.2, 3.9], "La33": [8.31, 4.99, 9.38], "La34": [9.49, 2.85, 1.51], "La35": [5.47, 3.1, 11.91], "La36": [1.91, 6.31, 9.0], "La37": [11.8, 10.57, 1.74], "La38": [2.81, 10.19, 4.06], "La39": [11.21, 5.88, 11.34], "La40": [2.29, 2.3, 9.07], "O41": [7.58, 1.0, 8.11], "O42": [5.24, 6.16, 1.79], "O43": [2.29, 2.12, 6.02], "O44": [8.21, 2.67, 5.99], "O45": [6.75, 4.71, 7.19], "O46": [4.05, 3.92, 4.35], "O47": [6.97, 4.8, 12.55], "O48": [9.63, 3.07, 8.34], "O49": [9.87, 9.27, 2.55], "O50": [8.52, 11.35, 6.06], "O51": [7.59, 1.73, 12.24], "O52": [6.16, 7.61, 7.41], "O53": [1.59, 9.38, 1.24], "O54": [10.88, 2.55, 6.19], "O55": [3.54, 2.99, 1.12], "O56": [4.48, 3.05, 7.15], "O57": [9.78, 11.3, 12.07], "O58": [3.11, 10.34, 6.75], "O59": [7.2, 10.55, 3.19], "O60": [10.81, 5.15, 6.13], "O61": [11.02, 7.76, 5.17], "O62": [11.36, 5.74, 8.77], "O63": [7.73, 6.93, 2.14], "O64": [3.67, 7.91, 8.76], "O65": [8.89, 6.51, 7.61], "O66": [11.16, 8.19, 11.64], "O67": [5.08, 9.94, 8.79], "O68": [8.05, 8.41, 5.41], "O69": [10.08, 0.16, 8.59], "O70": [0.92, 4.24, 1.02], "O71": [11.79, 10.57, 10.49], "O72": [5.17, 9.45, 5.15], "O73": [1.14, 8.99, 9.14], "O74": [6.03, 5.98, 9.76], "O75": [3.68, 5.57, 7.15], "O76": [4.15, 9.44, 2.09], "O77": [1.37, 4.11, 7.54], "O78": [9.55, 0.65, 2.72], "O79": [3.93, 0.82, 4.26], "O80": [6.22, 3.16, 9.29], "O81": [11.11, 11.31, 6.64], "O82": [1.38, 11.53, 8.6], "O83": [5.44, 8.06, 11.37], "O84": [8.5, 6.93, 11.04], "O85": [0.31, 10.76, 4.24], "O86": [9.7, 4.05, 11.02], "O87": [10.61, 5.0, 1.75], "O88": [2.54, 0.59, 1.94], "O89": [2.93, 9.93, 10.95], "O90": [0.16, 6.55, 3.17], "O91": [1.44, 4.99, 4.81], "O92": [0.82, 7.02, 7.06], "O93": [1.57, 7.12, 11.24], "O94": [8.52, 5.58, 4.7], "O95": [7.6, 9.7, 0.21], "O96": [7.38, 9.25, 9.27], "O97": [3.92, 0.7, 8.39], "O98": [11.09, 3.34, 3.69], "O99": [11.78, 1.6, 0.8], "O100": [5.69, 2.5, 2.6], "O101": [1.88, 1.43, 11.23], "O102": [4.89, 11.77, 0.14], "O103": [10.6, 8.78, 8.16], "O104": [5.83, 6.6, 4.84], "O105": [2.37, 7.94, 4.63], "O106": [1.59, 2.78, 3.08], "O107": [3.48, 4.38, 9.75], "O108": [12.21, 2.99, 9.39], "O109": [5.9, 1.05, 6.05], "O110": [8.31, 3.3, 3.45], "H111": [9.85, 4.87, 7.64]}}, "gap_in_hse06_ev": 5.4, "gap_in_r2scan_ev": 4.3, "levels": [{"charges": "+1/0", "above_valence_edge_in_hse06_ev": 4.14, "below_conduction_edge_in_hse06_ev": 1.26, "above_valence_edge_in_r2scan_ev": 3.37, "notes_on_hse06": ["Here a carrier lies mainly on the film's atoms beyond the defect's first neighbours at charge 0, in a trap that the film has anyway or that the defect made."]}, {"charges": "0/−1", "above_valence_edge_in_hse06_ev": 2.76, "below_conduction_edge_in_hse06_ev": 2.64, "above_valence_edge_in_r2scan_ev": 1.98, "notes_on_hse06": ["Here a carrier lies mainly on the film's atoms beyond the defect's first neighbours at charge 0, in a trap that the film has anyway or that the defect made."]}, {"charges": "+1/−1", "above_valence_edge_in_hse06_ev": 3.45, "below_conduction_edge_in_hse06_ev": 1.95, "above_valence_edge_in_r2scan_ev": 2.68}], "vertical_levels": [{"from_charge": "−1", "to_charge": "0", "above_valence_edge_in_hse06_ev": -0.01, "below_conduction_edge_in_hse06_ev": 5.41, "notes_on_hse06": ["Here it lies within the valence band."]}], "gained_by_the_glass_itself_in_hse06_ev": 0.75, "gained_by_the_glass_itself_in_r2scan_ev": 0.76, "states_in_hse06": [{"charge": "+1", "unpaired_electrons": 0, "carriers": "on or beside the defect", "lowest_of_the_charges_tried_at_fermi_levels": "below 3.45 eV", "formation_energy_in_hse06_ev": -2.52, "formation_energy_in_r2scan_ev": -1.73, "correction_included_in_hse06_ev": 0.08, "bonds_of_the_added_H": "O at 0.97, Hf at 2.30, La at 2.62 Å", "unpaired_electrons_tried_in_either_method": [0], "starts": {"HSE06": 2, "r²SCAN": 26}, "largest_force_ev_per_angstrom": 0.013, "relaxed_positions_of_atoms_that_moved_over_0.15_angstrom": {"Hf1": [11.96, 10.37, 8.27], "Hf2": [11.55, 3.81, 7.61], "Hf4": [1.02, 9.13, 11.24], "Hf6": [7.47, 6.88, 6.11], "Hf7": [3.7, 0.67, 6.25], "Hf8": [0.31, 4.62, 3.08], "Hf11": [0.61, 7.03, 5.17], "Hf12": [3.16, 9.94, 8.8], "Hf13": [5.06, 4.87, 8.62], "Hf14": [10.64, 6.93, 7.29], "Hf15": [3.16, 11.21, 0.47], "Hf16": [1.44, 2.39, 1.08], "Hf17": [5.8, 8.09, 9.52], "Hf18": [6.45, 2.51, 7.24], "Hf20": [7.24, 5.98, 0.21], "La21": [6.78, 10.16, 7.22], "La22": [9.44, 9.39, 10.5], "La24": [5.96, 8.69, 2.13], "La25": [4.19, 7.75, 5.9], "La26": [6.3, 0.28, 10.15], "La27": [6.38, 4.82, 3.47], "La28": [11.01, 1.61, 10.23], "La31": [3.44, 5.34, 0.39], "La33": [8.59, 4.65, 9.64], "La34": [9.63, 2.81, 1.43], "La35": [5.64, 3.14, 12.12], "La36": [1.91, 6.5, 8.84], "La38": [2.75, 10.0, 3.51], "La39": [11.24, 6.09, 11.42], "La40": [2.5, 2.38, 8.99], "O41": [7.43, 0.95, 8.08], "O42": [5.57, 5.02, 1.22], "O43": [2.29, 2.23, 6.16], "O44": [8.14, 2.76, 6.1], "O45": [6.62, 4.73, 7.0], "O47": [7.59, 4.46, 11.86], "O48": [9.78, 2.91, 8.45], "O51": [7.44, 1.61, 12.28], "O53": [1.67, 9.66, 1.23], "O54": [10.78, 2.51, 6.09], "O55": [3.46, 3.2, 1.23], "O56": [4.43, 3.27, 7.37], "O58": [4.16, 10.04, 6.8], "O59": [7.14, 10.41, 3.15], "O61": [10.79, 7.73, 5.28], "O62": [11.24, 5.54, 8.81], "O63": [7.58, 6.63, 2.06], "O64": [3.81, 7.92, 8.87], "O65": [8.75, 6.23, 7.59], "O66": [11.32, 8.46, 11.7], "O67": [5.17, 10.01, 9.4], "O68": [8.09, 8.67, 5.71], "O69": [10.08, 0.01, 8.57], "O70": [1.08, 4.47, 1.15], "O71": [12.07, 10.67, 10.28], "O72": [4.46, 8.61, 3.81], "O73": [1.29, 8.91, 9.14], "O74": [6.3, 6.02, 9.75], "O76": [4.39, 10.25, 1.6], "O77": [1.47, 4.3, 7.72], "O79": [3.38, 0.67, 4.23], "O80": [6.32, 3.29, 9.2], "O82": [1.7, 10.99, 7.63], "O83": [5.59, 7.81, 11.54], "O84": [8.82, 6.86, 11.08], "O85": [0.13, 10.79, 4.17], "O86": [10.27, 3.88, 11.04], "O88": [2.53, 0.83, 1.79], "O89": [2.75, 10.33, 10.75], "O90": [0.03, 6.64, 3.27], "O91": [1.47, 5.15, 4.88], "O92": [0.56, 7.0, 7.15], "O95": [7.47, 9.7, 0.32], "O97": [3.9, 0.7, 8.25], "O99": [11.75, 1.55, 0.98], "O100": [5.6, 2.34, 2.71], "O101": [1.53, 1.9, 11.1], "O102": [4.57, 12.35, -0.38], "O103": [10.73, 8.7, 8.26], "O105": [2.03, 8.29, 5.0], "O106": [1.54, 2.87, 3.2], "O107": [3.59, 4.75, 10.01], "O108": [12.35, 2.1, 8.4], "O109": [5.67, 1.16, 5.91], "H111": [7.55, 4.88, 7.24]}}, {"charge": "0", "unpaired_electrons": 1, "carriers": "some trapped elsewhere in the film", "formation_energy_in_hse06_ev": 1.62, "formation_energy_in_r2scan_ev": 1.64, "bonds_of_the_added_H": "O at 0.97, Hf at 2.30, La at 2.70 Å", "atoms_with_most_spin": [{"atom": "Hf16", "spin": 0.19, "from_the_added_atom_angstrom": 8.3, "bonds": "O at 1.99, O at 2.04, O at 2.09, O at 2.14, O at 2.17, O at 2.23 Å"}, {"atom": "O70", "spin": 0.1, "from_the_added_atom_angstrom": 7.9, "bonds": "Hf at 2.03, Hf at 2.17, La at 2.45, La at 2.56 Å"}], "other_minima": [{"uncorrected_energy_over_this_in_hse06_ev": 1.1, "unpaired_electrons": 1, "carriers": "on or beside the defect"}], "unpaired_electrons_tried_in_either_method": [1], "starts": {"HSE06": 3, "r²SCAN": 26}, "largest_force_ev_per_angstrom": 0.028, "relaxed_positions_of_atoms_that_moved_over_0.15_angstrom": {"Hf1": [11.92, 10.34, 8.27], "Hf2": [11.53, 3.82, 7.61], "Hf4": [0.98, 9.09, 11.26], "Hf6": [7.45, 6.91, 6.03], "Hf7": [3.72, 0.79, 6.34], "Hf8": [0.32, 4.57, 3.08], "Hf10": [3.61, 2.33, 3.14], "Hf11": [0.62, 6.99, 5.14], "Hf12": [3.08, 9.96, 8.8], "Hf13": [5.1, 4.86, 8.56], "Hf14": [10.62, 6.94, 7.24], "Hf15": [3.21, 11.08, 0.49], "Hf20": [7.19, 6.0, 0.21], "La21": [6.76, 10.19, 7.19], "La22": [9.46, 9.31, 10.5], "La24": [5.99, 8.68, 2.44], "La25": [4.17, 7.83, 6.0], "La26": [6.4, 0.16, 10.17], "La28": [10.99, 1.62, 10.21], "La29": [0.41, 1.36, 4.98], "La31": [3.4, 5.3, 0.33], "La33": [8.57, 4.72, 9.62], "La34": [9.63, 2.81, 1.41], "La35": [5.65, 3.1, 12.14], "La36": [1.89, 6.48, 8.84], "La38": [2.75, 10.05, 3.59], "La39": [11.35, 5.96, 11.37], "La40": [2.44, 2.5, 9.11], "O41": [7.44, 0.95, 8.06], "O42": [5.55, 5.01, 1.25], "O43": [2.23, 2.26, 6.25], "O45": [6.6, 4.74, 6.87], "O47": [7.54, 4.48, 11.83], "O48": [9.76, 2.92, 8.42], "O51": [7.46, 1.6, 12.32], "O52": [6.15, 7.8, 7.37], "O53": [1.61, 9.63, 1.25], "O55": [3.49, 3.16, 1.2], "O56": [4.46, 3.19, 7.33], "O58": [4.11, 10.14, 6.89], "O61": [10.81, 7.74, 5.23], "O62": [11.16, 5.57, 8.76], "O63": [7.57, 6.63, 2.06], "O65": [8.72, 6.25, 7.51], "O66": [11.3, 8.33, 11.67], "O67": [5.12, 10.04, 9.39], "O68": [8.11, 8.67, 5.66], "O69": [10.07, 0.02, 8.55], "O70": [1.14, 4.51, 1.23], "O71": [12.0, 10.61, 10.29], "O72": [4.68, 9.12, 4.24], "O74": [6.32, 6.05, 9.63], "O76": [4.29, 9.97, 1.7], "O77": [1.44, 4.35, 7.71], "O79": [3.23, 0.74, 4.34], "O80": [6.4, 3.32, 9.13], "O82": [1.6, 10.93, 7.6], "O83": [5.53, 7.76, 11.47], "O84": [8.77, 6.88, 11.07], "O86": [10.2, 3.86, 11.02], "O88": [2.62, 0.82, 1.78], "O89": [2.75, 10.19, 10.8], "O90": [0.01, 6.58, 3.27], "O92": [0.57, 7.04, 7.13], "O95": [7.44, 9.62, 0.44], "O97": [3.69, 0.72, 8.34], "O100": [5.59, 2.29, 2.72], "O101": [1.57, 1.62, 11.12], "O102": [4.7, 12.19, -0.26], "O105": [2.11, 8.16, 4.87], "O107": [3.71, 4.71, 9.98], "O108": [12.34, 2.12, 8.41], "O109": [5.69, 1.14, 5.92], "H111": [7.53, 4.9, 7.14]}}, {"charge": "−1", "unpaired_electrons": 0, "lowest_of_the_charges_tried_at_fermi_levels": "above 3.45 eV", "formation_energy_in_hse06_ev": 4.39, "formation_energy_in_r2scan_ev": 3.62, "correction_included_in_hse06_ev": 0.06, "bonds_of_the_added_H": "Hf at 2.04, Hf at 2.07, La at 2.27 Å", "unpaired_electrons_tried_in_either_method": [0], "starts": {"HSE06": 1, "r²SCAN": 18}, "largest_force_ev_per_angstrom": 0.048, "relaxed_positions_of_atoms_that_moved_over_0.15_angstrom": {"Hf3": [9.73, 3.91, 4.92], "O42": [5.24, 6.33, 1.91], "O47": [6.82, 4.87, 12.55], "O60": [10.63, 5.12, 6.36], "O90": [0.34, 6.61, 3.02], "O98": [11.12, 3.06, 3.59], "H111": [11.0, 5.3, 4.12]}}]}